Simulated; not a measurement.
{"film": "Rh", "face": "Rh(111)", "precursor": "Rh(CH2CHCH2)3", "co_reactants": ["H2O2"], "about": "A calculated cycle of thermal atomic layer deposition (ALD), in growth on one face of the film itself, so it says nothing of nucleation on another material. Its values are calculated, and use a measurement only where they say so. The precursor and the process may never have been tried, and volatility wasn't calculated. * marks an adsorbed species, (g) a gas and (s) a solid. Formulas show which atoms are joined, and no multiple bonds.", "caveat": "In rev-vdW-DF2's tests of this slab with Cl, CO and an adatom, a finer k-mesh than the energies' moved an energy of adsorption by up to 0.01 eV (0.6%), a wider cell (where the site was the same) by 0.04 eV (2.1%), and more held layers by 0.06 eV (3.0%), where the percentages are of those energies' mean size. The clean slab has no moment in rev-vdW-DF2, but r²SCAN+rVV10 has a magnetic state that is 3 meV an atom lower, which isn't used.", "series": ["Thermal ALD on Rh(111) with H2O2, in which the metal's precursor changes", "Thermal ALD on Rh(111) from Rh(CH2CHCH2)3, in which the co-reactant changes", "Thermal ALD from Rh(CH2CHCH2)3 and H2O2, in which the film or its face changes"], "conditions": "Rh(CH2CHCH2)3 at 10 Pa for 2 s, then H2O2 at 100 Pa for 10 s, each followed by 5 s in vacuum.", "method": {"slab": "The slab was cut from the crystal at rev-vdW-DF2's lattice (a = 3.811 Å), and is 6.6 Å thick, with its lowest 50% of atoms held.", "dft": "Plane-wave PAW DFT in our DFT code. Each adsorbed fragment and each step was calculated alone on a slab about 11 to 14 Å wide. Learned potentials proposed poses and paths, and rev-vdW-DF2 gave the structures and the adsorbates' harmonic vibrations. r²SCAN+rVV10, optB88-vdW and RPBE are single points on those. optB88-vdW is close kin to rev-vdW-DF2, so their agreement shows little. RPBE has no dispersion, and can leave a molecule unbound on those structures, which acts as a false barrier to its landing, so its kinetics means little for bulky precursors.", "network": "The steps were listed by rule: the loss of each ligand, the scissions of small fragments, chosen transfers of H and of ligands, and the ways to volatile products. A step outside that list may be faster. A metal complex or silane that any of our cycles doses is taken only in the pose in which it lands, even where a step makes it on the face. Some have a form that is lower by 0.2 to about 2 eV, so such a step can be far too slow. A larger ligand breaks down only by the one or two routes that a rough search with the learned potential PET-MAD found easiest, and takes H in one order. That choice matters: for one Ru precursor, adding other cycles' carbon fragments cut the growth 7 to 600 times, and the precursor's own deposition thousands of times.", "rates": "Harmonic transition-state theory, on the adsorbates' own modes less a saddle's lowest, with those under 50 cm⁻¹ raised to that, and ideal gases with their full entropy. There's no tunnelling, and equivalent paths count once. Diffusion and a molecule's landing in its adsorbed state are assumed to have no barrier. An atom joins or leaves a solid, with no barrier, as a bare adatom. On a flat face a lone one usually lies well above the solid, so the last ligand may leave more easily at a real step or island. A metal atom can also do so with one of the face's O, as at a kink, and in a further run with one halogen. Either can give etching, which may or may not be real. Where DFT's layers of a compound film's own elements, or of Al or Zn, gather into islands, atoms also pass straight between those and the solids, which can speed etching as well as growth, though a step's values are a lone adatom's. Other atoms first have to leave theirs.", "simulation": "Our own mean-field rate equations, with 15 sites a nm² and nothing fitted to measurements, ran from the clean face for up to 100 cycles. Residues can go on building up for thousands, so even a growth that isn't marked as still changing may later fall, or stop. By-products never return, one with a metal, Si or B but no C or H leaves no faster than its vapour pressure in that functional allows (where it isn't also a reactant, and the calculated solids and 100 Pa of O2 can make it up; RPBE's is often many powers of ten above the others', and can give false etching), and the face keeps its structure. In a cycle, residues stay on top and block the face, and a solid that their chemical potentials favour is only noted. The precursor was also run by itself, on the steps that all its cycles on this face share, and once more with its metal's carbides, nitrides, oxides and phosphides free to grow and one atomic layer of the film within reach. Any carbon of its own can also become graphite, with no barrier, in a third such run, and in no other. In those three its own O, and its N except on a nitride, are crowded as its other fragments are. No other solid has a surface of its own, so the model can miss the growth of an oxide that ends a real window. The cycles ended sooner only where they repeated exactly, or were very slow to integrate. Any others are marked as still changing if their deposit varied by over 5% plus 0.005 atoms a nm² in the last 30, unless they swing. A swing's mean can depend on the time steps. Bare foreign adatoms that are under 1e-20 a site name no solid, unless the face also holds islands of them, or bare carbon chains.", "crowding": "A fragment's binding weakens as in DFT's layers of it, or of one with the same two or more atoms other than H, and steeply beyond the densest, which a small cell can make too sharp for a large ligand. Any other, and NH3, is raised by the layer's spreading pressure times its van der Waals footprint, and if it's volatile by at most its binding. Any attraction in DFT's layers is left out, unless single atoms gather into islands. A gas with a calculated vapour pressure counts as volatile above 1e-4 Pa, a sharp switch that can itself start or stop the growth. Only this cycle's own layers lend their curves, so another cycle on this face may crowd the same fragment differently. A molecule that may lie on top of the layer takes almost no room, so one that evaporates slowly can pile up past a layer. A metal complex's saddle is raised as its reactants are, and any other by the mean of its two sides. There are no hydrogen bonds between unlike species, so NH3 and H2O are hindered too much. In 5678 of our rev-vdW-DF2 calculations of a fragment or a saddle in a layer of another, made after this rule was chosen, the mean rise was 0.52 eV, and 0.80 eV by this rule, whose mean error was 0.50 eV (77% of the rises' mean size). 40% of those layers were of O, CO, Cl or F, and 75% on pure metals. A full layer can jam, since a step's products need their whole size in it, which can give a false lack of growth. Growth can be very sensitive to those sizes: making one residue 7% smaller cut one cycle's a hundredfold, and giving fragments that differ only in H their own sizes, in place of one, moved some onsets by over 200 K, in several functionals alike. The model also assumes that H crowds only H, that bare metal atoms crowd only each other, that a co-reactant's own O, N, halogen, Si, B, Al or Zn species crowd only each other (but for O beside a halide or oxide precursor), and that all the rest crowd each other. In DFT's layers those groups do crowd each other. The assumption stands in for a real layer's defects and for reactions on top of it, so the groups' amounts can add up to more than a real face holds. One further run has a single group. Where a layer was calculated in two cells, and its lone fragment binds more strongly in the wider one than in the narrower, that gain is left out, as is any smaller repulsion."}, "checks_against_measurements": ["This model missed our pass mark against published processes (70% of each outcome right, and temperatures within 50 K, better than guessing their median and 75% in order). So did an earlier version, whose cases guided its changes. It ran at its own doses, on flat faces, and is fitted to no case, but wasn't built blind to any. Growth counted, self-limited or not, at any temperature that the paper tried, unless one foreign solid stayed favoured. The figures are rev-vdW-DF2's. Its new cases are too few for a pass. Of 6 processes that grew the metal, it grew it in 3, but all of those are just old cases with one more dose. In 6 that grew an oxide or a nitride, it grew no metal, but nothing else either. For 7 precursors, its temperatures of decomposition were a mean 219 K from the published ones (42% of the absolute temperature; +162 K with its sign), or 120 K (23%; +40 K) if their carbon can become graphite, against 85 K for guessing their median. Many of the published ones are only upper bounds, and one is disputed. On the old cases, which are no test of the changes, it grew the metal in 19 of the 24 that did (RPBE in 4, and rev-vdW-DF2 in 2 if every adsorbate crowds every other), and wrongly in 3 of the 11 that didn't. It was off by 78 K (16%; +58 K) in 18 lowest reported temperatures of growth, against 47 K for guessing, and by 267 K (50%; +255 K) in 8 of decomposition, or 126 K (24%; +37 K) with graphite, against 86 K. Temperatures outside 50 to 650 °C count as those ends, and without graphite 9 of the 15 precursors didn't decompose below 650 °C. Most of the processes that grew the metal burn the ligands of Ru, Rh or Ir, and none confirms the model's growth from a chloride, or of a silicide or an aluminide.", "Against the tabulated enthalpies of 26 whole reactions of 12 precursors (halides, carbonyls and RuO₄), for each molecule of precursor, the mean absolute error was 1.57 eV (47% of the mean size) in rev-vdW-DF2, 1.59 (47%) in r²SCAN+rVV10, 1.94 (57%) in optB88-vdW and 1.76 (52%) in RPBE. Every one was too far uphill in every method, so the methods' spread doesn't show this error. VASP repeated three of them in all but RPBE, and was a further 0.05 to 0.36 eV uphill (2% to 13% of the error). In rev-vdW-DF2, 93 differences between them of over 0.3 eV (5.1 on average) were 15% off, and 95% had the right sign. So rev-vdW-DF2 missed our pass mark (0.5 eV and 15%). For 3 that burn two precursors' ligands, the mean absolute error was 5.53 eV (8.9% of the mean size) in rev-vdW-DF2, 4.46 (7.1%) in r²SCAN+rVV10, 5.67 (9.1%) in optB88-vdW and 4.88 (7.8%) in RPBE. So rev-vdW-DF2 missed our pass mark (the same).", "Against 15 barriers of small molecules on Ru, Rh, Ir and NiAl, derived from measurements (three are those of functionals that match molecular beams, one of them RPBE), the mean absolute error was 0.41 eV (46% of the mean size) in rev-vdW-DF2, 0.50 (55%) in r²SCAN+rVV10, 0.35 (39%) in optB88-vdW and 0.16 (18%) in RPBE. On average rev-vdW-DF2 put the 7 from the gas 0.56 eV (77%) too low, the 5 splittings on the surface 0.29 eV (31%) too low and the 3 recombinations 0.28 eV (22%) too high. In rev-vdW-DF2, 29 differences between them of over 0.2 eV (0.87 on average) were 58% off, and 86% had the right sign. So rev-vdW-DF2 missed our pass mark (0.2 eV and 25%, with differences under 50% off and 85% right in sign). RPBE met it. Trends between faces are barely tested. No measured case had a halogen, a precursor or a large ligand, or was on Mo or a silicide.", "Against 9 binding energies of H, O and small molecules on Ru, Rh and Ir, derived from measurements, the mean absolute error was 0.33 eV (29% of the mean size) in rev-vdW-DF2, 0.49 (43%) in r²SCAN+rVV10, 0.33 (29%) in optB88-vdW and 0.29 (25%) in RPBE. In rev-vdW-DF2, all of them were too strong. RPBE's error is mostly that of NH₃ and two alkanes, which it binds too weakly or not at all. In rev-vdW-DF2, 7 differences between them of over 0.2 eV (0.61 on average) were 25% off, and 100% had the right sign. So rev-vdW-DF2 missed our pass mark (0.2 eV and 25%, with differences under 50% off and 85% right in sign). Trends between faces are barely tested. No measured case had a halogen, a precursor or a large ligand, or was on Mo or a compound."], "this_network": {"fragments": 61, "steps": {"with a saddle": 118, "with no saddle on their lowest proposed path": 1, "with an estimated top": 5, "left out for want of a value": 1}, "layers": 11, "left_out": ["CH2* + O* → CH* + OH*"]}, "how_steps_are_given": "Each functional's list is the reaction energy and the barrier (electronic, in eV), and log10 of the rate constant per second at 200, 300 and 400 °C. All are for the bare face, and count from reactants that lie apart, so crowding changes them. A rate is the constant times each reactant's coverage, and a landing's is for one site at its dose's pressure. The bonds and the prefactor are rev-vdW-DF2's, and the prefactor goes with the electronic barrier at 300 °C. The lists of fastest steps rank only scissions, chosen transfers and desorption, and not additions or most other reverse steps, which may be faster.", "cycle": {"simulation": "rev-vdW-DF2's at 300 °C", "outcome": "self-limited growth", "its last cycle's balance for each Rh atom, to two figures, without traces but with side reactions, which an endless supply of gas can make huge": "Rh(CH2CHCH2)3(g) + 58 H2O2(g) → Rh(s) + 8.2 CO2(g) + 0.71 CO(g) + 5.6 H2(g) + 19 O2(g) + 60 H2O(g)", "route": "One closed route along that cycle's net flows, for one unit of Rh. Others run beside it, so its net reaction needn't be the balance.", "net": {"reaction": "Rh(CH2CHCH2)3(g) + 51/2 H2O2(g) → Rh(s) + 9 CO2(g) + 33 H2O(g)", "electronic energy, and free energy at 200, 300 and 400 °C with each gas at 1 bar, in eV": {"rev-vdW-DF2": [-80.32, -90.76, -92.83, -94.84], "r²SCAN+rVV10": [-83.14, -93.58, -95.65, -97.66], "optB88-vdW": [-80.1, -90.54, -92.61, -94.62], "RPBE": [-82.37, -92.8, -94.88, -96.89]}, "agreement": "The functionals agree on the sign at 300 °C, where they differ by up to 3.04 eV, or 3% of its mean size.", "by_other_methods": {"about": "Enthalpy at 298 K, partly from measurement. The gases and the solid's free atoms are in each method, in Gaussians, with rev-vdW-DF2's vibrations. The atoms condense by their elements' measured enthalpies of sublimation (CRC Handbook, 2000), and a compound forms from its elements in rev-vdW-DF2. It has no spin–orbit coupling, whose lowering of a heavy atom would put deposition further downhill. No rate or simulation uses it. Against the tabulated enthalpies of 12 reductions of gaseous halides and oxides by H₂, the mean absolute error was 0.46 eV (20% of the mean size) in ωB97M-V, 0.55 (23%) in ωB97M(2) and 0.35 (15%) in CCSD(T). So ωB97M-V missed our pass mark (0.5 eV and 15%). On the 26 reactions by which the slabs' methods were checked, the mean absolute error was 0.72 eV (21% of the mean size) in ωB97M-V, 0.85 (25%) in ωB97M(2) and 0.32 (9.4%) in CCSD(T). On the 3 that burn ligands, the mean absolute error was 1.68 eV (2.7% of the mean size) in ωB97M-V, 1.68 (2.7%) in ωB97M(2) and 0.32 (2.1%) in CCSD(T) (on the 1 that gave a value). No scored case had Rh or Ir.", "enthalpy_at_25_°C_eV": {"CCSD(T)": -86.37, "ωB97M-V": -85.39, "ωB97M(2)": -86.01}}}, "doses": [{"dose": "Rh(CH2CHCH2)3", "sum": "Rh(CH2CHCH2)3(g) + 6 O* → Rh(s) + 3 CCHC* + 6 H2O(g)", "steps": [{"step": "Rh(CH2CHCH2)3(g) → Rh(CH2CHCH2)3*", "rev-vdW-DF2": [-2.86, 0.0, 3.7, 3.7, 3.7], "r²SCAN+rVV10": [-3.39, 0.0, 3.7, 3.7, 3.7], "optB88-vdW": [-2.84, 0.0, 3.7, 3.7, 3.7], "RPBE": [-0.22, 0.0, 0.7, 0.2, -0.1]}, {"step": "Rh(CH2CHCH2)3* → Rh(CH2CHCH2)2* + CH2CHCH2*", "rev-vdW-DF2": [-0.93, 0.0, 13.0, 13.1, 13.1], "r²SCAN+rVV10": [-1.04, 0.0, 13.0, 13.1, 13.1], "optB88-vdW": [-0.96, 0.02, 13.0, 13.1, 13.1], "RPBE": [-1.23, 0.0, 13.0, 13.1, 13.1], "bonds_at_the_saddle": "Rh–C 2.63 Å", "log10_prefactor": 13.1}, {"step": "Rh(CH2CHCH2)2* → Rh(CH2CHCH2)(CH2CHCH)* + H*", "rev-vdW-DF2": [-0.5, 0.34, 9.9, 10.4, 10.7], "r²SCAN+rVV10": [-0.62, 0.27, 10.7, 11.0, 11.3], "optB88-vdW": [-0.41, 0.45, 8.8, 9.4, 9.9], "RPBE": [-0.34, 0.49, 8.4, 9.1, 9.6], "bonds_at_the_saddle": "C–H 1.39 Å", "log10_prefactor": 13.4}, {"step": "Rh(CH2CHCH2)(CH2CHCH)* → Rh(CH2CHCH2)* + CH2CHCH*", "rev-vdW-DF2": [0.38, 0.4, 9.1, 9.8, 10.4], "r²SCAN+rVV10": [0.45, 0.46, 8.5, 9.4, 10.0], "optB88-vdW": [0.4, 8.8, 9.6, 10.2], "RPBE": [0.1, 0.2, 11.3, 11.6, 11.9], "bonds_at_the_saddle": "Rh–C 3.12 Å", "log10_prefactor": 13.4}, {"step": "Rh(CH2CHCH2)* → Rh* + CH2CHCH2*", "rev-vdW-DF2": [0.16, 0.38, 8.5, 9.1, 9.5], "r²SCAN+rVV10": [0.1, 0.34, 9.0, 9.5, 9.8], "optB88-vdW": [0.17, 0.41, 8.1, 8.8, 9.2], "RPBE": [0.56, 0.82, 3.8, 5.2, 6.2], "bonds_at_the_saddle": "Rh–C 2.18 Å", "log10_prefactor": 12.4}, {"step": "CH2CHCH2* → CH2CHCH* + H*", "times": "2", "rev-vdW-DF2": [0.06, 0.53, 8.2, 9.0, 9.5], "r²SCAN+rVV10": [0.0, 0.5, 8.6, 9.3, 9.8], "optB88-vdW": [0.17, 0.66, 6.9, 7.9, 8.6], "RPBE": [0.19, 0.68, 6.7, 7.7, 8.4], "bonds_at_the_saddle": "C–H 1.60 Å", "log10_prefactor": 13.7}, {"step": "CH2CHCH* → CH2CHC* + H*", "times": "3", "rev-vdW-DF2": [-0.22, 0.32, 10.7, 11.1, 11.4], "r²SCAN+rVV10": [-0.28, 0.3, 10.9, 11.3, 11.5], "optB88-vdW": [-0.15, 0.4, 9.9, 10.4, 10.8], "RPBE": [-0.17, 0.38, 10.1, 10.6, 11.0], "bonds_at_the_saddle": "C–H 1.57 Å", "log10_prefactor": 13.9}, {"step": "CH2CHC* → CHCHC* + H*", "times": "3", "rev-vdW-DF2": [0.02, 0.55, 8.4, 9.2, 9.8], "r²SCAN+rVV10": [-0.09, 0.49, 9.1, 9.8, 10.3], "optB88-vdW": [0.13, 0.66, 7.2, 8.2, 9.0], "RPBE": [0.15, 0.68, 7.0, 8.1, 8.9], "bonds_at_the_saddle": "C–H 1.58 Å", "log10_prefactor": 14.1}, {"step": "CHCHC* → CCHC* + H*", "times": "3", "rev-vdW-DF2": [0.23, 0.75, 6.4, 7.6, 8.4], "r²SCAN+rVV10": [0.19, 0.75, 6.4, 7.6, 8.4], "optB88-vdW": [0.32, 0.84, 5.5, 6.8, 7.8], "RPBE": [0.29, 0.81, 5.8, 7.1, 8.0], "bonds_at_the_saddle": "C–H 1.63 Å", "log10_prefactor": 14.2}, {"step": "Rh* → Rh(s)", "reaction_energy_eV": {"rev-vdW-DF2": -1.55, "r²SCAN+rVV10": -1.62, "optB88-vdW": -1.47, "RPBE": -1.36}}, {"step": "H* + O* → OH*", "times": "12", "rev-vdW-DF2": [0.29, 1.29, 0.6, 2.9, 4.5], "r²SCAN+rVV10": [0.29, 1.4, -0.6, 1.9, 3.7], "optB88-vdW": [0.25, 1.3, 0.4, 2.8, 4.4], "RPBE": [0.3, 1.27, 0.8, 3.1, 4.7], "bonds_at_the_saddle": "O–H 1.36 Å", "log10_prefactor": 14.2}, {"step": "2 OH* → H2O* + O*", "times": "6", "rev-vdW-DF2": [-0.26, 0.11, 12.1, 12.2, 12.2], "r²SCAN+rVV10": [-0.11, 0.26, 10.5, 10.9, 11.1], "optB88-vdW": [-0.26, 0.11, 12.1, 12.2, 12.2], "RPBE": [-0.53, 0.0, 13.0, 13.1, 13.1], "bonds_at_the_saddle": "O–H 1.32 Å, H–O 1.14 Å", "log10_prefactor": 13.2}, {"step": "H2O* → H2O(g)", "times": "6", "rev-vdW-DF2": [0.5, 0.5, 10.1, 10.8, 11.3], "r²SCAN+rVV10": [0.64, 0.64, 8.6, 9.6, 10.2], "optB88-vdW": [0.51, 0.51, 10.0, 10.7, 11.2], "RPBE": [0.08, 0.08, 13.0, 13.1, 13.1], "log10_prefactor": 15.2}]}, {"dose": "H2O2", "sum": "51/2 H2O2(g) + 3 CCHC* → 9 CO2(g) + 27 H2O(g) + 6 O*", "steps": [{"step": "H2O2(g) → H2O2*", "times": "51/2", "rev-vdW-DF2": [-0.63, 0.0, 5.1, 5.1, 5.1], "r²SCAN+rVV10": [-0.79, 0.0, 5.1, 5.1, 5.1], "optB88-vdW": [-0.66, 0.0, 5.1, 5.1, 5.1], "RPBE": [-0.07, 0.0, 3.1, 3.1, 3.2]}, {"step": "CCHC* → CHC* + C*", "times": "3", "rev-vdW-DF2": [-0.02, 1.13, 2.1, 4.2, 5.6], "r²SCAN+rVV10": [-0.18, 1.13, 2.2, 4.2, 5.6], "optB88-vdW": [0.04, 1.13, 2.2, 4.2, 5.6], "RPBE": [0.07, 1.18, 1.6, 3.7, 5.2], "bonds_at_the_saddle": "C–C 2.15 Å", "log10_prefactor": 14.1}, {"step": "H2O2* → 2 OH*", "times": "51/2", "rev-vdW-DF2": [-2.84, 0.04, 12.0, 12.1, 12.1], "r²SCAN+rVV10": [-3.21, 0.04, 12.0, 12.0, 12.1], "optB88-vdW": [-2.83, 0.03, 12.0, 12.1, 12.1], "RPBE": [-2.35, 0.1, 11.3, 11.5, 11.6], "bonds_at_the_saddle": "O–O 1.52 Å", "log10_prefactor": 12.4}, {"step": "2 OH* → H2O* + O*", "times": "27", "values": "as above"}, {"step": "CHC* + O* → CHCO*", "times": "3", "rev-vdW-DF2": [-0.22, 1.61, -4.2, -1.2, 0.9], "r²SCAN+rVV10": [-0.03, 1.78, -6.0, -2.7, -0.3], "optB88-vdW": [-0.32, 1.57, -3.7, -0.8, 1.3], "RPBE": [-0.56, 1.57, -3.8, -0.9, 1.2], "bonds_at_the_saddle": "C–O 1.90 Å", "log10_prefactor": 13.0}, {"step": "CHCO* → CO* + CH*", "times": "3", "rev-vdW-DF2": [-1.19, 0.24, 11.0, 11.4, 11.7], "r²SCAN+rVV10": [-1.33, 0.2, 11.4, 11.8, 12.0], "optB88-vdW": [-1.13, 0.32, 10.1, 10.7, 11.0], "RPBE": [-1.11, 0.31, 10.2, 10.8, 11.1], "bonds_at_the_saddle": "C–C 1.59 Å", "log10_prefactor": 13.5}, {"step": "H2O* → H2O(g)", "times": "27", "values": "as above"}, {"step": "CH* + O* → HCO*", "times": "3", "rev-vdW-DF2": [0.4, 1.68, -4.6, -1.5, 0.7], "r²SCAN+rVV10": [0.52, 1.84, -6.3, -2.9, -0.4], "optB88-vdW": [0.36, 1.69, -4.6, -1.5, 0.7], "RPBE": [0.28, 1.66, -4.4, -1.3, 0.9], "bonds_at_the_saddle": "C–O 1.81 Å", "log10_prefactor": 13.3}, {"step": "HCO* → CO* + H*", "times": "3", "rev-vdW-DF2": [-1.08, 0.34, 10.3, 10.8, 11.2], "r²SCAN+rVV10": [-1.15, 0.31, 10.7, 11.2, 11.5], "optB88-vdW": [-1.01, 0.39, 9.8, 10.4, 10.9], "RPBE": [-1.15, 0.35, 10.2, 10.8, 11.2], "bonds_at_the_saddle": "C–H 1.19 Å", "log10_prefactor": 13.9}, {"step": "C* + O* → CO*", "times": "3", "rev-vdW-DF2": [-0.96, 1.84, -6.1, -2.7, -0.3], "r²SCAN+rVV10": [-0.79, 2.03, -8.2, -4.4, -1.8], "optB88-vdW": [-1.0, 1.84, -6.1, -2.7, -0.3], "RPBE": [-1.24, 1.8, -5.7, -2.4, 0.0], "bonds_at_the_saddle": "C–O 1.86 Å", "log10_prefactor": 13.5}, {"step": "CO* + O* → CO2*", "times": "9", "rev-vdW-DF2": [0.95, 1.43, -2.1, 0.6, 2.5], "r²SCAN+rVV10": [1.12, 1.54, -3.2, -0.3, 1.7], "optB88-vdW": [0.86, 1.39, -1.6, 1.0, 2.9], "RPBE": [0.38, 1.36, -1.2, 1.3, 3.1], "bonds_at_the_saddle": "O–C 1.78 Å", "log10_prefactor": 13.2}, {"step": "CO2* → CO2(g)", "times": "9", "rev-vdW-DF2": [0.17, 0.17, 12.3, 12.4, 12.5], "r²SCAN+rVV10": [0.27, 0.27, 11.3, 11.6, 11.8], "optB88-vdW": [0.23, 0.23, 11.7, 11.9, 12.1], "RPBE": [-0.11, 0.0, 13.0, 13.1, 13.1], "log10_prefactor": 14.0}, {"step": "H* + O* → OH*", "times": "3", "values": "as above"}]}]}, "competing_reactions": {"fastest_steps_of_each_reactant_and_ligand": {"Rh(CH2CHCH2)3*": [{"step": "Rh(CH2CHCH2)3* → Rh(CH2CHCH2)2* + CH2CHCH2*", "values": "as above"}, {"step": "Rh(CH2CHCH2)3* → Rh(CH2CHCH2)2(CH2CHCH)* + H*", "rev-vdW-DF2": [-0.78, 0.2, 11.9, 12.2, 12.3], "r²SCAN+rVV10": [-0.87, 0.2, 11.9, 12.1, 12.3], "optB88-vdW": [-0.7, 0.23, 11.5, 11.8, 12.0], "RPBE": [-0.73, 0.22, 11.7, 12.0, 12.2], "bonds_at_the_saddle": "C–H 1.56 Å", "log10_prefactor": 13.9}, {"step": "Rh(CH2CHCH2)3* + H* → Rh(CH2CHCH2)2* + CH3CHCH2*", "note": "Its top isn't a converged saddle, but is held where a learned potential's was.", "rev-vdW-DF2": [-0.54, 0.28, 11.2, 11.8, 12.2], "r²SCAN+rVV10": [-0.57, 0.31, 10.8, 11.5, 12.0], "optB88-vdW": [-0.65, 0.24, 11.6, 12.2, 12.6], "RPBE": [-1.05, 0.05, 13.0, 13.1, 13.1], "log10_prefactor": 14.3}, {"step": "Rh(CH2CHCH2)3* → Rh(CH2CHCH2)3(g)", "rev-vdW-DF2": [2.86, 2.86, -12.1, -6.6, -2.8], "r²SCAN+rVV10": [3.39, 3.39, -17.6, -11.2, -6.8], "optB88-vdW": [2.84, 2.84, -11.9, -6.5, -2.7], "RPBE": [0.22, 0.22, 13.0, 13.1, 13.1], "log10_prefactor": 18.5}], "H2O2*": [{"step": "H2O2* → 2 OH*", "values": "as above"}, {"step": "H2O2* → H2O2(g)", "rev-vdW-DF2": [0.63, 0.63, 9.1, 10.2, 10.9], "r²SCAN+rVV10": [0.79, 0.79, 7.4, 8.8, 9.7], "optB88-vdW": [0.66, 0.66, 8.9, 9.9, 10.7], "RPBE": [0.07, 0.07, 13.0, 13.1, 13.1], "log10_prefactor": 15.7}, {"step": "H2O2* → OOH* + H*", "note": "Its top isn't a converged saddle, but is held where a learned potential's was. In DFT further bonds parted beyond its top.", "rev-vdW-DF2": [-0.26, 9.1, 9.6, 10.0], "r²SCAN+rVV10": [-0.25, 0.42, 9.2, 9.7, 10.0], "optB88-vdW": [-0.24, 0.48, 8.6, 9.2, 9.6], "RPBE": [-0.1, 0.68, 6.5, 7.4, 8.1], "log10_prefactor": 13.4}], "CH2CHCH2*": [{"step": "CH2CHCH2* → CH2CHCH* + H*", "values": "as above"}, {"step": "CH2CHCH2* + O* → CH2CHCH* + OH*", "rev-vdW-DF2": [0.35, 1.48, -1.2, 1.3, 3.0], "r²SCAN+rVV10": [0.28, 1.54, -1.8, 0.8, 2.6], "optB88-vdW": [1.61, -2.6, 0.1, 2.0], "RPBE": [0.49, 1.65, -3.0, -0.2, 1.7], "bonds_at_the_saddle": "C–H 1.45 Å, H–O 1.30 Å", "log10_prefactor": 14.3}]}, "the_precursor_alone": {"about": "One dose and purge of the precursor on the clean face at 400 °C, in rev-vdW-DF2's simulation.", "gases_given_off_less_taken_up_per_nm2": {"H2(g)": 9.4, "C2H2(g)": 1.9, "Rh(CH2CHCH2)3(g)": -1.7}, "left_on_each_nm2": {"CCHC*": 3.6, "C2*": 0.53, "C*": 0.11}, "one_of_its_routes": "Rh(CH2CHCH2)3(g) → Rh(s) + 3 CCHC* + 6 H2(g)", "steps": [{"step": "Rh(CH2CHCH2)3(g) → Rh(CH2CHCH2)3*", "values": "as above"}, {"step": "Rh(CH2CHCH2)3* → Rh(CH2CHCH2)2* + CH2CHCH2*", "values": "as above"}, {"step": "Rh(CH2CHCH2)2* → Rh(CH2CHCH2)(CH2CHCH)* + H*", "values": "as above"}, {"step": "Rh(CH2CHCH2)(CH2CHCH)* → Rh(CH2CHCH2)* + CH2CHCH*", "values": "as above"}, {"step": "Rh(CH2CHCH2)* → Rh* + CH2CHCH2*", "values": "as above"}, {"step": "CH2CHCH2* → CH2CHCH* + H*", "times": "2", "values": "as above"}, {"step": "CH2CHCH* → CH2CHC* + H*", "times": "3", "values": "as above"}, {"step": "CH2CHC* → CHCHC* + H*", "times": "3", "values": "as above"}, {"step": "CHCHC* → CCHC* + H*", "times": "3", "values": "as above"}, {"step": "2 H* → H2*, with no saddle by assumption", "times": "6", "note": "Many starts of H2* fell apart as they relaxed on the learned potential PET-MAD, so the simulation lets it split and rejoin with no saddle, beside any path that has one. DFT didn't test that.", "reaction_energy_eV": {"rev-vdW-DF2": 0.57, "r²SCAN+rVV10": 0.62, "optB88-vdW": 0.53, "RPBE": 0.53}}, {"step": "H2* → H2(g)", "times": "6", "rev-vdW-DF2": [0.47, 0.47, 9.4, 10.2, 10.7], "r²SCAN+rVV10": [0.65, 0.65, 7.4, 8.6, 9.3], "optB88-vdW": [0.39, 0.39, 10.3, 10.9, 11.3], "RPBE": [0.22, 0.22, 12.0, 12.3, 12.6], "log10_prefactor": 14.3}, {"step": "Rh* → Rh(s)", "values": "as above"}]}, "by_thermodynamics": {"about": "Each reactant's most favourable overall reaction by itself or with the film, whatever its rate, among the calculated solids and this network's gases, by rev-vdW-DF2's free energy at 300 °C.", "Rh(CH2CHCH2)3": {"reaction": "Rh(CH2CHCH2)3(g) → Rh(s) + 21/4 C(s) + 15/4 CH4(g)", "electronic energy, and free energy at 200, 300 and 400 °C with each gas at 1 bar, in eV": {"rev-vdW-DF2": [-5.27, -6.95, -7.27, -7.58], "r²SCAN+rVV10": [-5.4, -7.09, -7.41, -7.71], "optB88-vdW": [-5.31, -6.99, -7.31, -7.62], "RPBE": [-4.77, -6.46, -6.78, -7.08]}, "agreement": "The functionals agree on the sign at 300 °C, where they differ by up to 0.63 eV, or 9% of its mean size."}, "H2O2": {"reaction": "1/2 Rh(s) + H2O2(g) → 1/2 RhO2(s) + H2O(g)", "electronic energy, and free energy at 200, 300 and 400 °C with each gas at 1 bar, in eV": {"rev-vdW-DF2": [-2.43, -2.3, -2.27, -2.24], "r²SCAN+rVV10": [-2.66, -2.53, -2.5, -2.47], "optB88-vdW": [-2.54, -2.41, -2.38, -2.35], "RPBE": [-2.05, -1.92, -1.89, -1.86]}, "agreement": "The functionals agree on the sign at 300 °C, where they differ by up to 0.61 eV, or 27% of its mean size."}}, "decomposition_in_the_gas": {"method": "Single points in Gaussian bases in our DFT code, on PBE0-D3(BJ) structures, for the single steps that a search with the learned potential OrbMol-v2 found likeliest. Saddles have transition-state theory's rates, and bonds that break without one a ceiling, from rejoining at every collision. The rates are for 10 Pa of the vapour in 100 Pa of N2, and are forward ones alone, so less is lost where the products rejoin. Surfaces, chains and routes of several steps aren't counted, and can be far faster. Against 5 measured rates of silanes' and aluminium alkyls' eliminations at high pressure, the rates were off by a mean factor of 18.1 in ωB97M-V, 19.8 in PBE0-D3(BJ) and 86.0 in r²SCAN-D4. As free-energy barriers, in ωB97M-V, 8 differences between them of over 0.2 eV (0.68 on average) were 29% off, and 100% had the right sign. So ωB97M-V missed our pass mark (tenfold, with differences under 50% off and 85% right in sign). No transition metal's rate was checked, nor the slowing at low pressure. These rates aren't in the simulation.", "Rh(CH2CHCH2)3": {"fastest_at_400_°C": "Rh(CH2CHCH2)3 → Rh(CH2CHCH2)2 + CH2CHCH2", "doubts": ["Some of these results are doubtful; see the notes after them."], "log10 of a ceiling on the calculated channels' forward rate per second at 200, 300 and 400 °C": {"ωB97M-V": [-1.8, 1.6, 3.9], "PBE0-D3(BJ)": [-2.3, 1.6, 4.2], "r²SCAN-D4": [-3.0, 1.0, 3.7], "ωB97M(2)": [-7.4, -2.7, 0.6], "CCSD(T)": [-5.3, -1.0, 2.1]}, "notes_on_the_results": {"doubts": ["The total lacks Rh(CH2CHCH2)3 → RhH(CH2CHCH2)2 + CH2CCH2, which has no rate but may be faster.", "ωB97M-V's energy of Rh(CH2CHCH2)3 → Rh(CH2CHCH2)2 + CH2CHCH2 is 34 kJ/mol below CCSD(T)'s 261 (both electronic), so the main value is unsure.", "The energy of Rh(CH2CHCH2)3 → Rh(CH2CHCH2)2 + CH2CHCH2 by ωB97M(2) lies 51 kJ/mol outside the other functionals' 221 to 227 (all electronic). Either side may be wrong."]}}, "H2O2": {"fastest_at_400_°C": "H2O2 → 2 OH", "doubts": ["The total lacks H2O2 → H2 + O2, which has no rate but may be faster."], "log10 of a ceiling on the calculated channels' forward rate per second at 200, 300 and 400 °C": {"ωB97M-V": [-11.9, -8.1, -5.5], "PBE0-D3(BJ)": [-11.1, -7.5, -4.9], "r²SCAN-D4": [-10.5, -7.0, -4.5], "ωB97M(2)": [-12.1, -8.3, -5.6], "CCSD(T)": [-11.5, -7.8, -5.2]}}}}, "simulated_growth": {"about": "Simulated every 25 °C. Growth is the metal's atoms a nm² in the last cycle, and counts from 0.15. It's unlimited, as in chemical vapour deposition, if it's over 30 or if a dose of the precursor by itself still deposits over a quarter as much after 200 to 1,900 s of it, on the shared steps, which lack any traps or routes that this cycle's add. That deposit may then still be changing, by tenfold or more. What one reactant deposits otherwise is named at about that share, and etching is a net loss of the metal. Such rates assume an endless supply of gas. Self-limited growth needn't be saturated, since the cycle may clear the residues that stop a reactant by itself. A window is where growth is self-limited, the metal's share of the deposit is within 9 at.% of the film's, the precursor doesn't go on depositing with its residues, and no foreign solid is named. One is named only if it's favoured at the end of every dose (in unlimited growth, of the precursor's), among the elements and the incomplete set of compounds, nearly all binary, that were calculated. The face also has to hold over one atom a nm² of each of its foreign elements, even if only in whole ligands, so a solid may be favoured within a window too. Of several, the one that gains most for each of its atoms is named, though another may be more stable. Wherever growth passed those tests as self-limited, up to five cycles were also run with the precursor's dose 100 times as long, and likewise with that of any co-reactant with Al or Zn. The precursor's part of a deposit is its metal, and that co-reactant's is all the rest. Unless that part was then under 4.5 atoms a nm², or under 7.5 times the usual growth, whole runs followed with the dose 10 and 100 times as long, and one that swings gives its mean. A rise from one length to the next is steep if each usual dose's length adds over 0.15 atoms a nm², and over a quarter of the usual growth. Growth doesn't count as self-limited where that part passes 45 atoms a nm² (80 for the precursor on a metal, with a co-reactant of Si or B, or with one of Al or Zn where the precursor alone deposits under 0.15) with or after a steep rise, even if it then levels off. Where the hundredfold dose gave under 45, but over 13.5 and over 22.5 times the usual growth, a dose 1,000 times as long was run too, which counts only if its own rise is steep. All those runs start from the clean face, which a longer dose can poison sooner, so a rise can be missed. The amounts are given up to 400 °C, and not for the further runs. All four functionals put every checked deposition from a halide, a carbonyl or RuO4 too far uphill, by about half of its enthalpy's mean size, so a lack of growth, or etching, may be false even where they agree.", "doubt": "Its outcome depends on steps whose tops weren't found. As the precursor lands, a ligand already lets go of much of its hold on the metal, so its binding includes that, and its first barriers aren't those of the whole molecule. Whether a search finds such a form is partly chance, and can make similar precursors' binding differ by over 2 eV. The precursor's carbon has no sink in the model's main runs, so any that stays shuts the face, and limits the growth by assumption. A lack of deposition by the precursor alone, or a window's upper end, is therefore no sign that it's stable. In the other limit, if its carbon can also become graphite with no barrier, which may be too easy, the precursor alone first goes on depositing at 175 °C in rev-vdW-DF2. Only bare C atoms and chains become graphite, so any other fragments can jam the face, and delay that by over 100 K. Whether rev-vdW-DF2 has a window rests on which adsorbates are assumed to crowd each other.", "rev-vdW-DF2": {"outcomes": {"50 to 150 °C": "no growth of Rh, with solid C favoured", "175 °C": "self-limited growth, with solid C favoured", "200 to 400 °C": "self-limited growth", "425 to 650 °C": "unlimited growth, with solid C favoured"}, "°C": [100, 150, 200, 250, 300, 350, 400], "Rh in a cycle": [0, 0.024, 1.3, 1.4, 1.5, 1.8, 2.6], "Rh from the precursor alone, with no sink for its carbon": [0, 0, 0, 0, 0.0053, 0.045, 0.34], "Rh from the precursor alone, if its residues can form solids, and its carbon graphite, with no barrier": [0, 0, 1.4, 2.3, 20, 260, 140000], "atoms a nm² in a cycle with longer doses of Rh(CH2CHCH2)3": {"375 °C": {"times as long": [1, 10, 100], "Rh": [2.2, 3.8, 18]}, "400 °C": {"times as long": [1, 10, 100], "Rh": [2.6, 6.1, 41]}}, "C left in broken ligands by its first dose": [12, 12, 12, 12, 12, 12, 12], "at_150_°C_where_the_cycles_give_no_growth": {"left_on_each_nm2": {"O*": 8.1, "CCHC*": 3.7, "CH*": 0.22, "CH3CO*": 0.21}, "most_limiting_step": "CH* + O* → HCO*, in the dose and purge of H2O2. Its barrier on the bare face is 1.68 eV. Made ten times faster both ways, it raises the growth a few cycles later from 0.024 to 0.13, the most of 43 tried that pile up no residue. Over the last 20 of 200 more cycles the mean growth is 0.13 with that haste, and 0.024 without."}}, "r²SCAN+rVV10": {"outcomes": {"50 to 200 °C": "no growth of Rh, with solid C favoured", "225 °C": "self-limited growth, with solid C favoured", "250 to 450 °C": "self-limited growth", "475 to 650 °C": "unlimited growth, with solid C favoured"}, "°C": [100, 150, 200, 250, 300, 350, 400], "Rh in a cycle": [0, 0.0061, 0.12, 1.3, 1.4, 1.6, 1.9], "Rh from the precursor alone, with no sink for its carbon": [0, 0, 0, 0, 0, 0.01, 0.074], "Rh from the precursor alone, if its residues can form solids, and its carbon graphite, with no barrier": [0, 0, 1.4, 1.6, 7.0, 75, 140000], "C left in broken ligands by its first dose": [12, 12, 12, 12, 12, 12, 12], "at_200_°C_where_the_cycles_give_no_growth": {"left_on_each_nm2": {"O*": 6.8, "CCHC*": 2.6, "CH*": 1.4, "CH3C*": 0.8}, "most_limiting_step": "CH* + O* → HCO*, in the dose and purge of H2O2. Its barrier on the bare face is 1.84 eV. Made ten times faster both ways, it raises the growth a few cycles later from 0.12 to 0.43, the most of 40 tried that pile up no residue. Over the last 20 of 200 more cycles the mean growth is 0.42 with that haste, and 0.12 without."}}, "optB88-vdW": {"outcomes": {"50 to 150 °C": "no growth of Rh, with solid C favoured", "175 °C": "self-limited growth, with solid C favoured", "200 to 300 °C": "self-limited growth", "325 to 650 °C": "unlimited growth, with solid C favoured"}, "°C": [100, 150, 200, 250, 300, 350, 400], "Rh in a cycle": [0, 0.12, 1.4, 1.5, 2.0, 4.5, 7.8], "Rh from the precursor alone, with no sink for its carbon": [0, 0, 0, 0.029, 0.4, 2.7, 5.5], "Rh from the precursor alone, if its residues can form solids, and its carbon graphite, with no barrier": [0, 0.0058, 1.4, 3.6, 43, 470, 140000], "atoms a nm² in a cycle with longer doses of Rh(CH2CHCH2)3": {"275 °C": {"times as long": [1, 10, 100], "Rh": [1.7, 2.8, 14]}, "300 °C": {"times as long": [1, 10, 100], "Rh": [2.0, 5.7, 42]}}, "C left in broken ligands by its first dose": [12, 12, 12, 12, 12, 12, 12], "at_150_°C_where_the_cycles_give_no_growth": {"left_on_each_nm2": {"O*": 8.1, "CCHC*": 2.6, "CH3CO*": 1.1, "CH*": 0.77}, "most_limiting_step": "CH* + O* → HCO*, in the dose and purge of H2O2. Its barrier on the bare face is 1.69 eV. Made ten times faster both ways, it raises the growth a few cycles later from 0.12 to 0.48, the most of 42 tried that pile up no residue. Over the last 20 of 200 more cycles the mean growth is 0.49 with that haste, and 0.12 without."}}, "RPBE": {"outcomes": {"50 to 200 °C": "no growth of Rh, with solid C favoured", "225 to 250 °C": "self-limited growth, with solid C favoured", "275 to 525 °C": "self-limited growth", "550 °C": "no growth of Rh", "575 to 650 °C": "etching"}, "°C": [100, 150, 200, 250, 300, 350, 400], "Rh in a cycle": [0, 0, 0.064, 0.32, 0.51, 0.58, 0.6], "Rh from the precursor alone, with no sink for its carbon": [0, 0, 0, 0, 0, 0.011, 0.046], "Rh from the precursor alone, if its residues can form solids, and its carbon graphite, with no barrier": [0, 1.1, 20, 34, 22, 16, 11], "atoms a nm² in a cycle with longer doses of Rh(CH2CHCH2)3": {"400 °C": {"times as long": [1, 10, 100], "Rh": [0.6, 1.6, 5.5]}}, "C left in broken ligands by its first dose": [9.2, 7.8, 5.4, 4.3, 4.0, 3.9, 3.8], "at_200_°C_where_the_cycles_give_no_growth": {"left_on_each_nm2": {"O*": 7.3, "CCHC*": 2.4, "C*": 0.74, "CH*": 0.3}, "most_limiting_step": "CHC* + O* → CHCO*, in the dose and purge of H2O2. Its barrier on the bare face is 1.57 eV. Made ten times faster both ways, it raises the growth a few cycles later from 0.064 to 0.17, the most of 26 tried that pile up no residue. Over the last 20 of 200 more cycles the mean growth is 0.17 with that haste, and 0.064 without."}}, "rev-vdW-DF2, if every adsorbate crowds every other": {"50 to 175 °C": "no growth of Rh, with solid C favoured", "200 °C": "no growth of Rh, with solid RhO2 favoured", "225 to 250 °C": "self-limited growth, with solid C favoured", "275 to 425 °C": "no growth of Rh, with solid RhO2 favoured", "450 °C": "self-limited growth", "475 to 650 °C": "unlimited growth, with solid C favoured"}}, "one_simulated_cycle": {"about": "Cycle 3 of rev-vdW-DF2's simulation at 300 °C, on each nm². Only the largest amounts are given.", "doses": [{"dose": "Rh(CH2CHCH2)3", "gases_given_off_less_taken_up": {"H2(g)": 7.4, "H2O(g)": 2.2, "Rh(CH2CHCH2)3(g)": -1.5, "CO(g)": 1.1, "CO2(g)": 0.91, "C2H2(g)": 0.038}, "left_after_its_purge": {"CCHC*": 3.8, "O*": 3.5, "C*": 0.15}}, {"dose": "H2O2", "gases_given_off_less_taken_up": {"H2O(g)": 90, "H2O2(g)": -89, "O2(g)": 30, "CO2(g)": 12, "H2(g)": 1.2}, "left_after_its_purge": {"O*": 8.6}}]}, "simulated_window_up_to_400_°C": {"rev-vdW-DF2": "200 to 400 °C", "r²SCAN+rVV10": "250 to 400 °C", "optB88-vdW": "200 to 300 °C", "RPBE": "275 to 400 °C", "agreement": "All have one, and share 275 to 300 °C.", "rev-vdW-DF2, if every adsorbate crowds every other": "none", "rev-vdW-DF2, if the steps whose tops weren't found have no barrier": "225 to 400 °C", "what the precursor's own deposition leaves of each window if its carbon can also become graphite with no barrier": {"rev-vdW-DF2": "none", "r²SCAN+rVV10": "none", "optB88-vdW": "none", "RPBE": "none"}, "caveat": "Within rev-vdW-DF2's window, a long dose of the precursor by itself favours solid C. It might go on decomposing on that solid, which the model can't show, so a real window may end far lower.", "solids_within_a_cycle": "At 300 °C rev-vdW-DF2 favours solid C after Rh(CH2CHCH2)3, by 1.15 eV an atom; and RhO2 after H2O2, by 0.09 eV an atom. The model keeps such atoms on top, for another dose to remove, so a real film may be less pure, or that solid.", "self-limited growth, without the window's other conditions": {"rev-vdW-DF2": "175 to 400 °C", "r²SCAN+rVV10": "225 to 400 °C", "optB88-vdW": "175 to 300 °C", "RPBE": "225 to 400 °C"}}}